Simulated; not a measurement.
{"property": "adsorption energy", "adsorbate": "Zr(NEtMe)4", "adsorbate_name": "tetrakis(ethylmethylamido)zirconium", "adsorbate_formula": "C12H32N4Zr", "surface": "bare monoclinic ZrO₂(-111)", "series": ["Adsorption of compounds of Zr on bare monoclinic ZrO₂(-111), changing the ligands", "Adsorption of Zr(NEtMe)4 on bare oxides, changing the oxide", "Adsorption of Zr(NEtMe)4 on monoclinic ZrO₂(-111), changing how the surface is ended"], "definition": "The energy of the slab with one adsorbate, less those of the relaxed clean slab and the free adsorbate, so that a negative one means binding. It has no zero-point, thermal or spin–orbit term.", "method": "Plane-wave PAW DFT, with a dipole correction and Gaussian smearing of 0.01 eV, extrapolated to none. r²SCAN+rVV10 relaxed the slabs at a cutoff of 570 eV with the Γ point. rev-vdW-DF2, RPBE-D3, HSE06-D3 and ωB97M-V are self-consistent single points on those structures, at 510 eV (570 for ωB97M-V). D3 is the dftd3 library's, with zero damping for RPBE and Becke–Johnson damping for HSE06. The free adsorbate is in a box, at Γ, relaxed from a conformer that the learned potential OrbMol chose. The DFT code's cutoffs are the middle of a smooth edge, and its single points have its search for lower electronic states. The slab's runs have no spin, and that with the adsorbate was tested for a magnetic state.", "slab": "The slab was cut from the bulk crystal, with 3 trilayers, of which the lowest is held. Its back is bare and relaxed. Its cell has 72 O and 36 Zr, and one adsorbate on one side, which is 0.75 per nm².", "search": "The learned potential PET-MAD with D3 and another learned potential proposed poses from 240 starts and 48 further moves. DFT took a few steps in 10 trials, and went on to relax 2. The search was for the whole molecule, and didn't look for its reactions, whose products may lie much lower. Starts were put in contact, so a barrier may lie between the gas and a structure here.", "known_errors": "Against 25 measured energies of small molecules on bare MgO, TiO₂ and ZnO, r²SCAN+rVV10 passed our check. It missed them by 0.12 eV on average (20% of their mean), always binding too strongly, and changes between like cases by 0.08 eV (23%). The other methods' errors in the energies were 9% in rev-vdW-DF2, 17% in RPBE-D3, 24% in HSE06-D3 and 19% in ωB97M-V. None of those adsorbates had Zr, so this case counts as unchecked. In 76 adsorptions of molecules on silicon and, less often, its oxide and nitride, mostly weak ones, the mean differences from our values corrected to CCSD(T) were 8% (0.05 eV) for r²SCAN+rVV10, 10% for rev-vdW-DF2, 12% for ωB97M-V, 15% for RPBE-D3 and 17% for HSE06-D3. In 70 random cases, two searches that were at least as thorough as this one differed by over 0.05 eV in five (by up to 1.2 eV, or about 50%), and in a sixth only one of them found a minimum with the molecule whole. So a lower structure is missed in a few per cent or more. In 25 cases, 1.3 to 2 times the area moved the energy by 0.02 eV on average (1%), and 0.19 at most. In 27 cases on nine crystalline faces, a slab half as thick again moved it by 0.01 eV on average (1%) and 0.08 at most, but on rutile TiO₂(110) the thickness moved it by up to 0.3 eV (12%).", "adsorption_energy_eV": {"r²SCAN+rVV10": -3.6, "rev-vdW-DF2": -2.97, "RPBE-D3": -2.94, "HSE06-D3": -3.94, "ωB97M-V": -4.01}, "agreement": "The 5 functionals agree on the sign. They span 1.07 eV, or 30% of r²SCAN+rVV10's value.", "log10_of_the_desorption_rate_per_s": {"about": "Only an estimate, which takes the binding energy for the barrier. Its prefactor of 1e16 per second is assumed, and could be off by two or three powers of ten. Each 0.1 eV of error in the energy is about another, and r²SCAN+rVV10 mostly binds too strongly, so the true rate is probably higher, and may lie outside the range. A reaction may come first.", "150 °C": {"r²SCAN+rVV10": -27, "range_over_the_functionals": [-32, -19]}, "300 °C": {"r²SCAN+rVV10": -16, "range_over_the_functionals": [-19, -10]}}, "in_r²SCAN+rVV10": {"geometry": {"about": "A bond here is a distance within 0.4 Å of the sum of two covalent radii, or 0.3 Å with H.", "binding": "Its Zr is bonded to 2 O of the surface; 2 of its N are each bonded to 1 Zr of the surface; 1 of its H is bonded to 1 Zr of the surface; 1 of its C is bonded to 1 Zr of the surface.", "bonds_to_the_surface": {"adsorbate Zr (which had bonds to 4 N) to surface O (which had bonds to 2 Zr)": {"ang": [2.16], "bond_index_ICOBI": [0.55]}, "adsorbate N (which had bonds to 2 C and 1 Zr) to surface Zr (which had bonds to 6 O)": {"ang": [2.33, 2.41], "bond_index_ICOBI": [0.45, 0.43]}, "adsorbate Zr (which had bonds to 4 N) to surface O (which had bonds to 3 Zr)": {"ang": [2.42], "bond_index_ICOBI": [0.28]}, "adsorbate H (which had bonds to 1 C) to surface Zr (which had bonds to 6 O)": {"ang": [2.29], "bond_index_ICOBI": [0.06]}, "adsorbate C (which had bonds to 1 C, 2 H and 1 N) to surface Zr (which had bonds to 6 O)": {"ang": [2.91], "bond_index_ICOBI": [0.08]}}, "height_of_its_lowest_N_over_the_outermost_O_ang": 1.14, "its_most_changed_bonds_free_and_adsorbed_ang": {"Zr–N": [[2.063, 2.334], [2.076, 2.265], [2.072, 2.104], [2.054, 2.075]], "C–N": [[1.449, 1.474], [1.45, 1.469], [1.45, 1.468], [1.446, 1.461]], "C–H": [[1.104, 1.118], [1.097, 1.084], [1.104, 1.092], [1.101, 1.091]]}, "largest_move_in_the_slab_but_for_H_ang": {"O": 0.28}, "shortest_distance_to_its_periodic_images_ang": 3.45}, "parts_of_the_energy_eV": {"straining_the_slab": 1.36, "straining_the_adsorbate": 2.6, "between_its_periodic_images_without_the_slab": -0.03, "joining_the_two_in_those_shapes": -7.53}, "rVV10's_term_within_the_whole_eV": -1.31, "bader_charges_e": {"net_on_the_adsorbate's_atoms": 0.09, "at_its_closest_bonds_before_and_after": {"surface O (which had bonds to 2 Zr)": [-1.21, -1.32], "adsorbate N (which had bonds to 2 C and 1 Zr)": [-1.26, -1.26], "adsorbate Zr (which had bonds to 4 N)": [2.37, 2.5], "surface O (which had bonds to 3 Zr)": [-1.36, -1.39]}}, "dipole_of_the_free_adsorbate_debye": 0.41, "shift_of_the_vacuum_level_on_adsorption_eV": -0.63, "other_relaxed_structures": [{"binding": "Its Zr is bonded to 2 O of the surface; 2 of its N are each bonded to 1 Zr of the surface; 1 of its H is bonded to 1 Zr of the surface.", "closest_bonds": ["adsorbate Zr (which had bonds to 4 N) to surface O (which had bonds to 2 Zr), 2.28 Å", "adsorbate Zr (which had bonds to 4 N) to surface O (which had bonds to 3 Zr), 2.32 Å"], "energy_from_the_same_zero_eV": -2.91}], "structure": {"about": "In Å, from the slab's nearest atom, with z along the outward normal.", "cell_ang": [[11.97, 0.0, 0.0], [-4.981, 11.115, 0.0], [0.0, 0.0, 33.0]], "adsorbate": ["Zr -1.30 -0.73 1.57", "C 0.86 -3.84 2.52", "C 0.29 -3.46 1.15", "N -1.10 -3.00 1.07", "C -1.91 -3.90 1.91", "H 0.75 -3.02 3.23", "H 0.38 -4.73 2.92", "H 1.92 -4.06 2.40", "H 0.39 -4.41 0.57", "H 0.95 -2.69 0.72", "H -2.97 -3.72 1.76", "H -1.71 -4.96 1.66", "H -1.69 -3.77 2.98", "C 2.70 -0.76 2.88", "C 1.47 0.14 2.80", "N 0.19 -0.53 3.00", "C 0.02 -0.95 4.38", "H 2.65 -1.53 2.10", "H 2.79 -1.26 3.85", "H 3.60 -0.18 2.72", "H 1.57 0.95 3.54", "H 1.46 0.61 1.81", "H 0.86 -1.55 4.74", "H -0.87 -1.56 4.50", "H -0.06 -0.09 5.06", "C -1.12 2.60 3.44", "C -1.02 2.45 1.93", "N -1.91 1.44 1.34", "C -3.30 1.77 1.63", "H -0.88 1.66 3.93", "H -2.11 2.92 3.76", "H -0.40 3.35 3.78", "H -1.25 3.44 1.48", "H 0.00 2.22 1.65", "H -3.98 1.18 1.00", "H -3.52 2.82 1.45", "H -3.58 1.53 2.67", "C -3.57 -1.80 4.92", "C -3.34 -0.68 3.90", "N -3.12 -1.14 2.54", "C -4.37 -1.58 1.95", "H -3.68 -1.38 5.92", "H -2.73 -2.50 4.93", "H -4.47 -2.36 4.69", "H -2.48 -0.08 4.22", "H -4.21 0.00 3.94", "H -5.08 -0.75 1.82", "H -4.88 -2.34 2.55", "H -4.22 -2.05 0.97"], "nearest_atoms_of_the_slab": ["O 0.00 0.00 0.00", "O -0.85 -4.67 -1.30", "Zr 1.11 -4.06 -1.58", "Zr -1.51 1.26 -0.95", "O -2.58 3.14 -0.70", "Zr -2.02 -2.90 -1.15", "O -2.61 -0.75 -0.46", "O -3.28 -4.47 -0.55", "O -0.04 -2.27 -1.48", "O -6.22 -3.48 -0.10", "O -0.11 2.79 -0.99", "O -5.67 1.44 -1.21", "O 3.04 -0.67 -0.54", "O -5.54 3.99 -0.12", "O 3.02 -4.47 -0.67", "O -4.06 -2.36 -1.96", "Zr -4.52 -0.37 -1.46", "Zr -1.37 4.65 -1.30", "Zr -2.12 -6.30 -1.03", "Zr 1.18 -0.62 -1.59", "O -6.46 -0.89 -1.00", "Zr -4.49 3.13 -1.57", "O -3.30 1.19 -2.19", "O 2.36 -2.47 -2.25", "O 1.54 -6.04 -2.11", "Zr -5.12 -4.30 -1.53", "Zr 4.23 -2.58 -1.00", "O 0.67 5.14 -1.25"]}}, "orbital_levels_from_the_vacuum_eV": {"about": "A thin slab's edges differ from a thick crystal's, and may be those of either face. An empty level within 1.2 eV of the vacuum is left out.", "r²SCAN+rVV10": {"clean_slab_over_the_whole_zone": {"highest_filled": -6.85, "lowest_empty": -2.74}, "free_adsorbate": {"highest_filled": -4.65}, "with_the_adsorbate_on_the_mesh": {"highest_filled": -4.68, "lowest_empty": -2.12, "shares_of_those_on_the_adsorbate": [0.97, 0.02]}}, "HSE06": {"clean_slab_over_the_whole_zone": {"highest_filled": -7.54, "lowest_empty": -2.34}, "free_adsorbate": {"highest_filled": -5.28}, "with_the_adsorbate_on_the_mesh": {"highest_filled": -5.25, "lowest_empty": -1.78, "shares_of_those_on_the_adsorbate": [0.97, 0.02]}}}, "runs_below": "They are those on the slab with its adsorbate, and any that ran out of memory. The references' had like inputs, and are left out with their warnings. The first steps were stopped after six on purpose, which the DFT code can call a failure.", "run_times": ["relaxations with a learned potential, and not DFT (157 atoms): 61 s on one shared H100.", "search for poses with the learned potential PET-MAD-S 1.6.0 and D3 (157 atoms): 3,512 s on 16 vCPUs (AMD EPYC).", "r²SCAN+rVV10 first steps from several poses in the DFT code, 3 runs (157 atoms): 354 to 633 s each on 8 vCPUs (AMD EPYC, Intel Xeon).", "r²SCAN+rVV10 relaxation, 2 runs (157 atoms): 235 to 268 s each on 8 vCPUs (AMD EPYC).", "run in the DFT code that needed more memory, 2 runs: 172 to 218 s each on 8 vCPUs (AMD EPYC).", "r²SCAN+rVV10 single point, 2 runs (157 atoms): 186 to 245 s each on 16 vCPUs (AMD EPYC).", "rev-vdW-DF2 and RPBE single points (157 atoms): 69 s on 8 vCPUs (AMD EPYC).", "HSE06 single point (157 atoms): 15 s on one H200.", "ωB97M-V single point (157 atoms): 33 s on one H200."]}